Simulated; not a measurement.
{"formula": "Pd2HfSn", "space_group": "Fm-3m", "property": "surface energy and work function", "of": {"face": "(1 1 1)", "termination": "half a plane of Sn, with Pd at 0.95 Å beneath it as cut"}, "method": {"name": "r²SCAN on a slab", "program": "dft", "known_error": "In our r²SCAN tests, work functions were 0.2 eV too low on average and up to 0.7 (37 faces of 16 crystals), and five elements' mean surface energies within 21% of measurement; compounds' are untested."}, "notes": ["The surface stress is rough: in our test on one face of a metal, it went from 0.8 to 1.9 N/m with the mesh and the thickness.", "The cut leaves half of one plane on each side, and a face that ends in a whole plane can have very different values.", "The cut breaks 21.5 Pd–Sn (2.84 Å), 16.1 Hf–Sn (3.28 Å), 16.1 Pd–Pd (3.28 Å) and 10.7 Pd–Hf (2.84 Å) bonds per nm², for the two new faces together.", "The slab is bare and stoichiometric. A learned potential (PET-OMat) chose its cut and starting positions, from which r²SCAN relaxed it, with its middle held. A reconstruction may have been missed, and no other thickness was tried.", "The values leave out spin–orbit coupling."], "values": {"surface_energy_J_per_m2": 1.4, "work_function_eV": 4.76, "tensile_surface_stress_averaged_over_directions_N_per_m": 2.1, "outer_atoms_move_out_from_slab_middle_A": {"Sn": -0.2}}, "structure": {"cell": {"a": 6.56}, "sites": [["Pd", "8c", 0.25, 0.25, 0.25], ["Hf", "4a", 0, 0, 0], ["Sn", "4b", 0.5, 0.5, 0.5]], "relaxed_in": "r²SCAN", "starting_structure": "a calculated one from the Materials Cloud three-dimensional crystals database, as copied in the data set Massive Atomic Diversity", "slab": {"atoms": 32, "thickness_A": 15.1, "surface_cell": {"a": 4.64, "b": 8.03, "gamma": 90.0}}}, "ground_state": {"method": "r²SCAN", "program": "dft", "energy_above_hull_meV_per_atom": 59, "magnetic_order": "none"}, "notes_on_the_results": {"notes": ["Another cut of this face gives 1.47 J/m², as the mean of its two sides."]}, "run_times": {"this_property": ["The learned potential PET-OMat, first guess at the structure, which DFT may not use (4 atoms): 11 s on 4 vCPUs (AMD EPYC).", "The learned potential PET-OMat, screening and relaxations of candidate slabs, 3 runs (at most 112 atoms): from 35 s (1 face) to 1.7 min (8 faces) on 16 vCPUs, summing to 3.1 min.", "r²SCAN relaxation in a fixed cell, 5 runs (cell with vacuum): from 19 s (16 atoms, 64 k-points, 6 steps) to 80 s (40 atoms, 36 k-points, 6 steps) on 16 vCPUs (AMD EPYC), summing to 3.4 min.", "r²SCAN single point, 5 runs: from 32 s (20 atoms, 144 k-points, cell with vacuum) to 73 s (40 atoms, 81 k-points, cell with vacuum) on 16 vCPUs (AMD EPYC), summing to 4.0 min.", "r²SCAN single point, 5 runs: from 50 s (4 atoms, 2,592 k-points) to 1.7 min (4 atoms, 3,024 k-points) on 4 vCPUs (AMD EPYC), summing to 6.1 min.", "Together these used 3.2 vCPU-hours.", "These runs were for 5 cuts of its faces together."]}}